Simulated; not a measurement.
{"formula": "SbSe", "space_group": "Imm2", "property": "Mössbauer parameters", "of": {"nucleus": "121Sb"}, "method": {"name": "r²SCAN+rVV10", "program": "dft", "known_error": "In our tests its isomer shifts missed 16 measured ones by 0.5 mm/s on average, and its quadrupole couplings missed 83 measured ones of various elements, three of them Sb's, by 10% in the median."}, "notes": ["The parameters are for atoms at rest. Velocities are for the γ ray of 37.13 keV. The coupling is eQVzz, for the ground level's tabulated quadrupole moment Q of −543 mb (Stone, IAEA, INDC(NDS)-0833, 2021).", "The isomer shift is against InSb, from the density at the nucleus by a straight line that is fitted to the measured shifts of 16 sites. In our tests that line put InSb itself at +0.47 mm/s, and not at zero. How well it ranks similar crystals hasn't been tested.", "Spin–orbit coupling is left out, which can move the gradients at and beside Sb. In our tests it moved some heavy elements' by next to nothing, and Bi's in Bi₂Se₃ by over half."], "caution": "The crystal's structure or ground state is in some doubt; see the notes after the results.", "structure": {"cell": {"a": 3.934, "b": 14.348, "c": 4.164}, "sites": [["Sb", "4d", 0, 0.103, 0], ["Se", "4d", 0, 0.3623, 0.0863]], "relaxed_in": "r²SCAN+rVV10", "starting_structure": "a calculated one from the Alexandria database"}, "values": {"sites": {"Sb": {"isomer_shift_mm_per_s": -4.54, "quadrupole_coupling_mm_per_s": 10.83, "Vzz_1e21_V_per_m2": -24.7, "asymmetry": 0.36, "Vzz_axis": "at 86° to its shortest bond (to Se)"}}}, "ground_state": {"method": "r²SCAN+rVV10", "program": "dft", "energy_above_hull_meV_per_atom": 93, "magnetic_order": "none"}, "notes_on_the_results": {"notes": ["By Löwdin's projections, Sb's valence shell holds 1.84 s and 2.77 p electrons, of which the p orbital along the axis of Vzz holds 1.10 electrons, and the two across it 0.84 each on average. These counts move charge from anions to cations, so they compare only between sites with like neighbours, and to about 0.03 electron. In our tests such counts followed large changes of a gradient, but not always those of about 10%. In a few test crystals an s electron was worth about −19 mm/s of shift, and a p electron +1.", "The remaining notes are on the crystal's structure and ground state.", "Another structure of this formula, one built by analogy with a form of BiSe, in space group P-3m1, whose strongest bonds, judged by their lengths, form layers, lies 71 meV per atom below the crystal.", "The ground state's bands, in r²SCAN+rVV10, touch or overlap only slightly, and that functional can close a real gap."]}, "run_times": {"this_property": ["r²SCAN+rVV10 single point with electric field gradients, 2 runs (4 atoms): 23 s (3,456 k-points) and 38 s (9,000 k-points) on 16 vCPUs (AMD EPYC).", "r²SCAN+rVV10 single point (4 atoms, 1,944 k-points): 18 s on 16 vCPUs (AMD EPYC).", "Together these used 21 vCPU-minutes."]}}